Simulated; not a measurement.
{"material": "Ni2GeP", "space_group": "Pbcm (57)", "method": "Plane-wave PAW DFT in our DFT code, on a perfect, fully ordered crystal, which may really be disordered, or stable only at another pressure or temperature. The main method, r²SCAN, relaxed it at 0 K within its space group, and searched its primitive cell for a lower electronic or magnetic state. Its Fermi surface is in r²SCAN, PBEsol, LAK (the meta-GGA of Lebeda, Aschebrock and Kümmel), HSE06 and r²SCAN with spin–orbit coupling, all from that structure and any moments, with no further search. Spin–orbit coupling is left out unless it's named. The interpolated bands were cut into sheets at a row of energies, for a thermal mean at 295 K, and Chambers's formula was summed over the electrons' semiclassical orbits on them, without magnetic breakdown. Except in any section on phonons, the scattering isn't calculated. Every state is assumed to have either the same mean free path λ or the same relaxation time, whose size then cancels from the weak-field Hall coefficient. In r²SCAN, PBEsol, LAK, HSE06 and r²SCAN with spin–orbit coupling the sheets are the program's coarser ones, since the run with the usual ones failed. The Hall tensors for assumed scattering in r²SCAN, PBEsol, LAK, HSE06 and r²SCAN with spin–orbit coupling, at 295 K, and any bands' parts of them, come instead from further runs, in which our own code summed the weak-field limit of Chambers's formula over the sheets' triangles, with no orbits. Those sheets were cut at the usual accuracy, though in PBEsol and LAK without the program's optional refinement.", "definitions": "The Hall tensor R is that of E = (R B) × J, and is negative for electrons. Its mean is a third of its trace. The Hall density is 1/|eR|, from that mean, and counts the carriers only for a single round pocket. ρλ is the resistivity times an equal path, and its mean is that of the mean conductivity. The Hall mobility is the size of the mean R over the mean resistivity, so in an anisotropic metal it mixes directions. It's left out where the anisotropy is extreme, or puts it above the mobility for every choice of axes. The ballistic conductance is per area of the named plane. x lies along a, y in the plane of a and b, and z at right angles to both.", "tests": "Our tests, as shares of a Hall tensor's largest component (or of 0.5e-10 m³/C, if that is more), for assumed scattering: in the main method, finer meshes and sheets moved about 4,000 metals' tensors at 0 K by a median 0.3%, about one in 100 by over 10%, and the worst by 56%. Our own sum over the triangles stands in for the orbits where the usual sheets failed, where ρλ differs over tenfold between directions, or where the tensors at 0 and 295 K lie very far apart. In PBEsol, VASP with BoltzTraP2 repeated 131 cells of up to 8 atoms within a median 2.5% for equal paths and 5% for equal times, though a tenth were over about 20% off, and the worst 73%. The finer settings moved the mean transverse magnetoresistance at 100 T nm by a median 0.3% of itself and up to 20%, where it's over 0.001%. HSE06's k-mesh is twice as coarse as the others', and neither it nor the phonons' meshes were tested.", "lab_check": "Our Hall coefficients missed their lab check, which was fixed beforehand for equal paths. In 15 nonmagnetic compounds at room temperature, two of them silicides and none an aluminide, the main method's differed from the measured ones by a median 59%, with one sign wrong, and 5 of 14 elements' signs were wrong too. For equal times the compounds' differed by 57%, with no sign wrong. With the phonons' own scattering they differed by 39%, with no sign wrong, in the 14 that gave a value. Most of the measurements are of films or were read off figures, and three doubtful ones were left out. Other studies of three of our worst misses, which we looked for only afterwards, differ from those used by up to tenfold and lie nearer to ours, so these figures may overstate our errors up to twofold.", "doubts": ["Some of these results are doubtful; see the notes after them."], "with_the_phonons'_scattering": "Its phonons weren't calculated, so its stability is unchecked too.", "Hall_coefficient_at_295_K_for_assumed_scattering_1e-10_m3_C": {"r²SCAN": {"equal_mean_free_paths": {"field along a": 1.45, "field along b": 0.513, "field along c": -1.41, "mean": 0.185}, "equal_relaxation_times": {"field along a": 1.07, "field along b": 0.228, "field along c": -1.23, "mean": 0.023}}, "PBEsol": {"equal_mean_free_paths": {"field along a": 1.41, "field along b": 0.341, "field along c": -1.2, "mean": 0.185}, "equal_relaxation_times": {"field along a": 1.26, "field along b": 0.331, "field along c": -1.12, "mean": 0.158}}, "LAK": {"equal_mean_free_paths": {"field along a": 1.33, "field along b": 0.623, "field along c": -1.61, "mean": 0.114}, "equal_relaxation_times": {"field along a": 0.826, "field along b": 0.188, "field along c": -1.25, "mean": -0.081}}, "HSE06": {"equal_mean_free_paths": {"field along a": 1.29, "field along b": 0.875, "field along c": -0.884, "mean": 0.428}, "equal_relaxation_times": {"field along a": 0.659, "field along b": 0.285, "field along c": -0.779, "mean": 0.055}}, "r²SCAN with spin–orbit coupling": {"equal_mean_free_paths": {"field along a": 1.38, "field along b": 0.653, "field along c": -1.37, "mean": 0.219}, "equal_relaxation_times": {"field along a": 0.992, "field along b": 0.425, "field along c": -1.2, "mean": 0.073}}}, "its_mean_for_equal_paths": {"sign": "All 5 methods with a value have it positive, though they share that assumption.", "range_across_methods_1e-10_m3_C": 0.314, "as_percent_of_their_mean_size": 140.0, "equal_times_give_the_opposite_sign_in": ["LAK"]}, "from_that_mean": {"r²SCAN": {"sign": "as of holes", "Hall_density_1e22_per_cm3": 33.8, "Hall_density_per_atom": 4.38, "Hall_mobility_for_each_nm_of_path_cm2_V_s": 0.179}, "PBEsol": {"sign": "as of holes", "Hall_density_1e22_per_cm3": 33.7, "Hall_density_per_atom": 4.36, "Hall_mobility_for_each_nm_of_path_cm2_V_s": 0.184}, "HSE06": {"sign": "as of holes", "Hall_density_1e22_per_cm3": 14.6, "Hall_density_per_atom": 1.89, "Hall_mobility_for_each_nm_of_path_cm2_V_s": 0.402}, "r²SCAN with spin–orbit coupling": {"sign": "as of holes", "Hall_density_1e22_per_cm3": 28.5, "Hall_density_per_atom": 3.69, "Hall_mobility_for_each_nm_of_path_cm2_V_s": 0.21}}, "by_band_in_r²SCAN_for_equal_paths": {"about": "The bands near the Fermi level, upwards in energy, but for those with next to no part. Two that a screw axis sticks together on a face of the zone count as one.", "bands": [{"percent_of_the_conductivity": 12.1, "part_of_the_mean_Hall_coefficient_1e-10_m3_C": 1.07}, {"percent_of_the_conductivity": 42.8, "part_of_the_mean_Hall_coefficient_1e-10_m3_C": 2.09}, {"percent_of_the_conductivity": 45.1, "part_of_the_mean_Hall_coefficient_1e-10_m3_C": -2.97}]}, "magnetoresistance": {"about": "The rise of the resistivity in a field, in % and to no finer than 0.001, for equal paths. It depends only on the field times the path. A mean is over fields and currents along x, y and z. These values have no lab check.", "transverse_mean": {"r²SCAN": {"100 T nm": 4.6, "1000 T nm": 82.0}, "PBEsol": {"100 T nm": 4.8, "1000 T nm": 84.0}, "LAK": {"100 T nm": 4.3, "1000 T nm": 78.0}, "HSE06": {"100 T nm": 4.2, "1000 T nm": 77.0}, "r²SCAN with spin–orbit coupling": {"100 T nm": 5.5, "1000 T nm": 90.0}}, "longitudinal_mean": {"r²SCAN": {"100 T nm": 2.5, "1000 T nm": 31.0}, "PBEsol": {"100 T nm": 2.7, "1000 T nm": 32.0}, "LAK": {"100 T nm": 2.3, "1000 T nm": 28.0}, "HSE06": {"100 T nm": 2.2, "1000 T nm": 27.0}, "r²SCAN with spin–orbit coupling": {"100 T nm": 2.4, "1000 T nm": 28.0}}, "in_r²SCAN_at_100_T_nm": {"field along x": {"current along x": 2.7, "current along y": 5.0, "current along z": 4.3}, "field along y": {"current along x": 5.5, "current along y": 2.0, "current along z": 3.4}, "field along z": {"current along x": 5.4, "current along y": 3.7, "current along z": 2.7}}}, "Fermi_surface": {"r²SCAN": {"rho_lambda_1e-16_ohm_m2": {"along a": 12.6, "along b": 9.29, "along c": 9.68, "mean": 10.3}, "mean_speed_1e5_m_s": 6.26, "ballistic_conductance_1e15_S_m2": {"(001)": 0.802, "(100)": 0.641, "(010)": 0.788, "(110)": 0.737, "(101)": 0.718, "(011)": 0.736, "(111)": 0.718}}, "PBEsol": {"rho_lambda_1e-16_ohm_m2": {"along a": 12.2, "along b": 8.92, "along c": 9.63, "mean": 10.1}, "mean_speed_1e5_m_s": 5.74, "ballistic_conductance_1e15_S_m2": {"(001)": 0.811, "(100)": 0.659, "(010)": 0.816, "(110)": 0.76, "(101)": 0.728, "(011)": 0.755, "(111)": 0.735}}, "LAK": {"rho_lambda_1e-16_ohm_m2": {"along a": 12.7, "along b": 9.58, "along c": 9.49, "mean": 10.4}, "mean_speed_1e5_m_s": 6.43, "ballistic_conductance_1e15_S_m2": {"(001)": 0.808, "(100)": 0.635, "(010)": 0.771, "(110)": 0.725, "(101)": 0.722, "(011)": 0.734, "(111)": 0.716}}, "HSE06": {"rho_lambda_1e-16_ohm_m2": {"along a": 13.2, "along b": 9.58, "along c": 9.83, "mean": 10.7}, "mean_speed_1e5_m_s": 8.51, "ballistic_conductance_1e15_S_m2": {"(001)": 0.782, "(100)": 0.611, "(010)": 0.766, "(110)": 0.709, "(101)": 0.699, "(011)": 0.721, "(111)": 0.7}}, "r²SCAN with spin–orbit coupling": {"rho_lambda_1e-16_ohm_m2": {"along a": 12.7, "along b": 9.43, "along c": 9.75, "mean": 10.4}, "mean_speed_1e5_m_s": 6.19, "ballistic_conductance_1e15_S_m2": {"(001)": 0.793, "(100)": 0.633, "(010)": 0.777, "(110)": 0.726, "(101)": 0.711, "(011)": 0.729, "(111)": 0.711}}}, "at_0_K": {"Hall_coefficient_1e-10_m3_C": {"r²SCAN": {"equal_mean_free_paths": {"field along a": 1.65, "field along b": 0.428, "field along c": -1.58, "mean": 0.167}, "equal_relaxation_times": {"field along a": 1.16, "field along b": 0.229, "field along c": -1.3, "mean": 0.028}}}, "largest_change_of_a_component_with_finer_meshes_and_sheets_in_r²SCAN": {"equal_mean_free_paths": {"1e-10_m3_C": 0.004, "percent_of_the_largest_component": 0.2}, "equal_relaxation_times": {"1e-10_m3_C": 0.002, "percent_of_the_largest_component": 0.1}}}, "copper_calculated_likewise": {"Hall_coefficient_at_295_K_1e-10_m3_C": {"with_the_phonons'_scattering": {"r²SCAN": -0.399, "PBEsol": -0.389, "RPBE": -0.477}, "equal_mean_free_paths": {"r²SCAN": -0.357, "PBEsol": -0.358, "LAK": -0.35, "HSE06": -0.375}, "equal_relaxation_times": {"r²SCAN": -0.452, "PBEsol": -0.453, "LAK": -0.444, "HSE06": -0.472}}, "transverse_magnetoresistance_at_100_T_nm_percent": {"r²SCAN": 0.027, "PBEsol": 0.027, "LAK": 0.027, "HSE06": 0.028}}, "structure_in_r²SCAN": {"conventional_cell": {"lengths_A": [6.9798, 6.0351, 4.9218], "angles_deg": [90.0, 90.0, 90.0]}, "primitive_vectors_A": [[6.9798, 0.0, 0.0], [0.0, 6.0351, 0.0], [0.0, 0.0, 4.9218]], "fractional_sites": [["Ni", 0.1054, 0.25, 0.0], ["Ni", 0.8946, 0.75, 0.5], ["Ni", 0.8946, 0.75, 0.0], ["Ni", 0.1054, 0.25, 0.5], ["Ni", 0.6495, 0.25, 0.0], ["Ni", 0.3505, 0.75, 0.5], ["Ni", 0.3505, 0.75, 0.0], ["Ni", 0.6495, 0.25, 0.5], ["Ge", 0.3808, 0.0934, 0.25], ["Ge", 0.6192, 0.9066, 0.75], ["Ge", 0.6192, 0.5934, 0.25], ["Ge", 0.3808, 0.4066, 0.75], ["P", 0.1262, 0.573, 0.25], ["P", 0.8738, 0.427, 0.75], ["P", 0.8738, 0.073, 0.25], ["P", 0.1262, 0.927, 0.75]]}, "notes_on_the_results": {"doubts": ["In HSE06 the program warned of a possible lower state, with a gap or unpaired spins, though true metals can get that warning too. None was searched for.", "In r²SCAN its bands' parts of the mean Hall coefficient for equal paths nearly cancel, so unequal scattering could change even its sign."]}, "run_times": ["r²SCAN relaxation of the crystal, with a search for lower electronic states, in our DFT code (16 atoms): 177 s on 32 vCPUs (AMD EPYC).", "r²SCAN Fermi sheets at 295 K, with their orbits in a magnetic field, in our DFT code, in which at least one calculation stopped for want of memory: 135 s on 16 vCPUs (AMD EPYC).", "r²SCAN Fermi sheets at 295 K, with their orbits in a magnetic field, in our DFT code (16 atoms): 332 s on 16 vCPUs (AMD EPYC).", "r²SCAN Fermi sheets at 0 K, with their orbits in a magnetic field, in our DFT code, 2 runs (16 atoms): 110 to 188 s each on 16 vCPUs (AMD EPYC, Intel Xeon).", "PBEsol Fermi sheets at 295 K, with their orbits in a magnetic field, in our DFT code, in which at least one calculation stopped for want of memory: 382 s on 16 vCPUs (Intel Xeon).", "PBEsol Fermi sheets at 295 K, with their orbits in a magnetic field, in our DFT code (16 atoms): 327 s on 16 vCPUs (Intel Xeon).", "LAK Fermi sheets at 295 K, with their orbits in a magnetic field, in our DFT code, in which at least one calculation stopped for want of memory: 231 s on 16 vCPUs (Intel Xeon).", "LAK Fermi sheets at 295 K, with their orbits in a magnetic field, in our DFT code (16 atoms): 478 s on 16 vCPUs (AMD EPYC 9755).", "HSE06 Fermi sheets at 295 K, with their orbits in a magnetic field, in our DFT code, in which at least one calculation stopped for want of memory: 270 s on 16 vCPUs (Intel Xeon).", "HSE06 Fermi sheets at 295 K, with their orbits in a magnetic field, in our DFT code (16 atoms): 768 s on 16 vCPUs (AMD EPYC 9755).", "r²SCAN with spin–orbit coupling Fermi sheets at 295 K, with their orbits in a magnetic field, in our DFT code, in which at least one calculation stopped for want of memory, 2 runs: 417 to 793 s each on 16 vCPUs (AMD EPYC, AMD EPYC 9755).", "r²SCAN with spin–orbit coupling Fermi sheets at 295 K, with their orbits in a magnetic field, in our DFT code (16 atoms): 255 s on 32 vCPUs (Intel Xeon).", "r²SCAN Fermi sheets at 295 K, for the sum over their triangles, in our DFT code, in which at least one calculation stopped for want of memory, 2 runs: 547 to 580 s each on 16 vCPUs (AMD EPYC).", "r²SCAN Fermi sheets at 295 K, for the sum over their triangles, in our DFT code, 2 runs (16 atoms): 499 to 1,605 s each on 32 vCPUs (Intel Xeon).", "PBEsol Fermi sheets at 295 K, for the sum over their triangles, in our DFT code, in which at least one calculation stopped for want of memory: 259 s on 16 vCPUs (AMD EPYC).", "PBEsol Fermi sheets at 295 K, for the sum over their triangles, in our DFT code (16 atoms): 363 s on 32 vCPUs (Intel Xeon).", "LAK Fermi sheets at 295 K, for the sum over their triangles, in our DFT code, in which at least one calculation stopped for want of memory: 1,191 s on 16 vCPUs (AMD EPYC).", "LAK Fermi sheets at 295 K, for the sum over their triangles, in our DFT code (16 atoms): 1,269 s on 32 vCPUs (Intel Xeon).", "HSE06 Fermi sheets at 295 K, for the sum over their triangles, in our DFT code, 2 runs (16 atoms): 776 to 2,321 s each on 16 vCPUs (AMD EPYC, Intel Xeon).", "r²SCAN with spin–orbit coupling Fermi sheets at 295 K, for the sum over their triangles, in our DFT code, in which at least one calculation stopped for want of memory, 2 runs: 398 to 613 s each on 16 vCPUs (AMD EPYC, Intel Xeon).", "r²SCAN with spin–orbit coupling Fermi sheets at 295 K, for the sum over their triangles, in our DFT code, in which at least one calculation stopped for want of memory, 2 runs: 193 to 205 s each on 32 vCPUs (AMD EPYC).", "r²SCAN with spin–orbit coupling Fermi sheets at 295 K, for the sum over their triangles, in our DFT code, 2 runs (16 atoms): 200 to 3,557 s each on 32 vCPUs (AMD EPYC)."]}